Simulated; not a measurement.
{"material": "amorphous Ti₅₀Zr₅₀", "nominal_atomic_percent": {"Ti": 50.0, "Zr": 50.0}, "how_its_cells_were_made": "The learned potential PET-MAD-S 1.6 cooled 6 melts of about 100 atoms (starting temperature 1700 to 1800 K) at 14 to 120 K/ps, with its pressure corrected to DFT's, to 45% of their starting temperature, and then to 300 K in a few ps. VASP, in r²SCAN at one k-point, without spin, then relaxed each glass's atoms and volume at 0 K. So fast a quench leaves more disorder than a real glass has, and the composition may really crystallise or unmix.", "cell": "Number 4 of 4. One cell's values scatter about the glass's.", "atoms_in_the_cell": {"Ti": 50, "Zr": 50}, "structure": {"method": "A learned potential's quench, relaxed in r²SCAN by VASP.", "cubic_cell_side_angstrom": 12.666, "positions_angstrom": {"Ti": [[11.42, 3.33, 1.57], [9.19, 5.73, 6.69], [11.1, 4.31, 11.69], [5.56, 4.52, 9.8], [4.93, 3.43, 7.31], [10.05, 5.88, 9.64], [4.77, 8.95, 11.46], [5.74, 2.51, 2.26], [2.14, 6.5, 2.82], [5.23, 10.32, 1.4], [12.08, 7.76, 9.85], [2.67, 10.27, 9.95], [11.98, 5.77, 7.68], [3.13, 1.86, 6.84], [3.53, 11.9, 5.66], [7.56, 12.38, 9.4], [6.13, 5.73, 6.85], [4.99, 6.82, 3.5], [0.35, 9.1, 4.49], [1.1, 0.63, 5.32], [9.85, 0.29, 1.65], [6.08, 6.38, 11.86], [6.55, 1.93, 10.65], [5.4, 3.72, 12.36], [12.09, 11.28, 6.15], [11.35, 4.38, 5.32], [6.71, 8.44, 6.94], [7.52, 6.42, 9.03], [9.45, 5.61, 0.73], [0.02, 10.4, 8.94], [6.82, 5.22, 1.74], [10.99, 7.03, 4.95], [11.4, 7.4, 12.45], [9.15, 12.25, 11.55], [0.54, 5.31, 10.23], [7.97, 4.42, 11.04], [8.9, 3.04, 5.72], [10.51, 3.51, 8.02], [3.14, 9.04, 3.44], [0.8, 5.64, 0.42], [9.34, 8.14, 7.95], [11.89, 6.05, 2.43], [11.94, 8.6, 7.07], [1.85, 9.94, 6.68], [8.7, 0.98, 7.38], [11.61, 1.16, 7.03], [9.41, 1.97, 10.14], [11.37, 0.04, 9.62], [7.17, 11.2, 6.71], [7.24, 10.24, 12.29]], "Zr": [[6.04, 1.13, 5.58], [11.49, 1.16, 12.16], [4.69, 7.38, 8.92], [4.62, 10.27, 7.79], [3.41, 4.56, 5.0], [11.26, 1.68, 4.06], [1.68, 8.18, 11.75], [1.73, 7.71, 8.54], [9.42, 9.48, 5.22], [9.7, 11.02, 7.89], [0.45, 8.76, 1.78], [10.04, 7.96, 2.49], [10.09, 9.68, 10.36], [7.03, 8.15, 1.68], [8.12, 1.77, 3.3], [8.6, 7.56, 11.57], [2.72, 10.77, 0.32], [1.73, 12.54, 8.13], [0.21, 2.52, 9.49], [1.88, 11.4, 3.28], [3.26, 5.6, 11.19], [9.39, 4.77, 3.36], [3.69, 4.37, 1.82], [7.92, 10.92, 2.69], [0.95, 3.76, 3.2], [1.69, 0.3, 11.12], [0.74, 0.88, 1.73], [8.75, 2.8, 0.47], [3.3, 1.73, 3.88], [3.31, 2.64, 9.93], [3.76, 1.25, 0.56], [5.0, 0.63, 8.43], [4.99, 11.88, 11.06], [6.39, 4.17, 4.55], [4.02, 7.42, 0.97], [5.77, 9.75, 4.49], [12.44, 10.78, 12.16], [0.83, 3.38, 6.61], [1.07, 6.46, 5.49], [1.35, 3.19, 12.42], [7.63, 3.4, 8.23], [3.88, 7.64, 5.97], [6.92, 0.42, 0.57], [9.88, 9.98, 0.6], [5.01, 12.38, 3.02], [7.66, 7.07, 4.54], [11.44, 11.21, 3.05], [6.98, 9.56, 9.54], [2.69, 5.08, 8.07], [9.3, 12.31, 5.02]]}}, "density": {"method": "The volume that VASP's r²SCAN gave after the learned potential's quench.", "known_error": "Against 31 measured amorphous metals it was 3% high on average, and its root-mean-square error in a change was 9%.", "g_per_cm3": 5.68}, "resistivity": {"method": "Calculated by the Kubo–Greenwood formula, in r²SCAN without spin, by our plane-wave PAW DFT code, at 500 eV on a shifted 3×3×3 mesh. The formula's delta function is broadened to a half-width of 0.1 eV at 1/e of its height. The conductivity is averaged over the axes. The structure is VASP's relaxed one, with no thermal motion, so the temperature enters only by the Fermi function. Spin–orbit coupling, localisation beyond the cell, and a real sample's impurities, voids and surfaces are left out.", "known_error": "It narrowly missed our bar on 93 measured amorphous metals with under 40% of Mn, Fe and Co. It was about 10% low on average, and the root-mean-square error of the logarithm was 26% (32% among films), against 53% for one constant. By a split made afterwards, the 71 that are based on transition metals give 21% against 28%, with 83% of clearly different pairs in the right order, where our bar is 85%. All ten that measure over 300 µΩ cm came out at 0.4 to 0.7 of that. Only one of the 93 held nitrogen, and none was a boride or phosphide of an early transition metal.", "at_300_k_microohm_cm": 159.0, "at_other_broadenings_microohm_cm": {"0.05 eV": 155.0, "0.2 eV": 158.0, "0.4 eV": 150.0}, "notes_on_the_results": {"cautions": ["Among the checked alloys that were calculated at 100 to 200 µΩ cm, one constant did as well as this method (22%), so a small difference from another such alloy may not be real."]}}, "density_of_states": {"method": "Our sums over the same levels, in r²SCAN without spin, by our plane-wave PAW DFT code, each broadened by exp(−x²/s²) with s = 0.15 eV, and counting both spins.", "known_error": "It wasn't checked against measurements. A measured Sommerfeld coefficient is larger than the bare one, by the electrons' coupling to vibrations and spins.", "at_the_fermi_level_per_ev_and_atom": 1.2}, "run_times": ["r²SCAN ground state and Kubo–Greenwood sums in our DFT code (100 atoms): 450 s on 16 vCPUs (AMD EPYC)."]}